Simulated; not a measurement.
{"formula": "Hf3Nb2Ga3", "space_group": "P6_3/mcm", "property": "optical response and colour of a metal", "method": {"name": "r²SCAN", "program": "dft", "known_error": "In our tests on 21 metals, its reflectance near 633 nm missed the measured one by 4 percentage points in the median, but by 19 to 28 in copper, TiN and AuAl₂, and in an earlier test by 38 in VN."}, "notes": ["The spectrum is that of independent particles, without local fields or spin–orbit coupling. The free electrons' damping isn't calculated, but taken as 0.1 eV. The transitions between bands are smeared by 0.1 eV, and their lifetimes, which would smooth peaks and dips, are left out.", "A reflectance is a flat surface's at normal incidence, and the colour is that of its mirror reflection in daylight. They and ε are means over polarisations. The film is free-standing and has that mean ε, and the sunlight is AM1.5G. The sphere is far smaller than the wavelength, and a value for a range is a mean over photon energy. The dip is the lowest clear local minimum from 390 to 750 nm, and its place is only rough.", "The lowest plasmon is taken as the first energy at which ε₁ rises through zero with an ε₂ under 2, or under 5 if that zero is sharp. The strongest peak of energy loss can lie far higher. Over 8 eV ε₁ often grazes zero, so the plasmon can be many eV wide, and another zero could have counted. Its energy hasn't been tested against measurement."], "structure": {"cell": {"a": 7.9, "c": 5.437}, "sites": [["Hf", "6g", 0.2472, 0, 0.25], ["Nb", "4d", "1/3", "2/3", 0], ["Ga", "6g", 0.6039, 0, 0.25]], "relaxed_in": "r²SCAN", "starting_structure": "a measured one from the Crystallography Open Database"}, "values": {"unscreened_plasma_energy_of_free_electrons_eV": 2.52, "least_unscreened_plasma_energy_over_polarisations_eV": 2.18, "polarisation_of_plasmon_and_onset": "along c", "lowest_plasmon_eV": 18.33, "interband_onset_eV": null, "reflectance_percent": {"450 nm": 49, "550 nm": 55, "633 nm": 56, "650 nm": 55}, "permittivity_at_633_nm": {"ε1": 4.4, "ε2": 26}, "dip_in_reflectance": {"wavelength_nm": 740, "reflectance_percent": 52}, "interband_ε2": {"0.5 eV": 40, "0.75 eV": 29, "1 eV": 31, "1.25 eV": 31, "1.5 eV": 29, "2 eV": 25, "3 eV": 13, "5 eV": 9.6}, "colour_CIELAB": {"L*": 79, "a*": -3, "b*": 5, "C*": 6}, "sunlight_absorbed_by_an_opaque_piece_percent": 45, "daylight_through_a_10_nm_film_percent": 19, "width_of_hyperbolic_range_eV": 0.0, "absorption_of_a_small_sphere_in_water_um2_per_um3": {"400 to 700 nm": 14, "700 to 1350 nm": 4.1}, "mean_interband_ε2_from_800_to_2500_nm": 31}, "ground_state": {"method": "r²SCAN", "program": "dft", "energy_above_hull_meV_per_atom": 0, "magnetic_order": "none"}, "notes_on_the_results": {"notes": ["The free electrons' plasma energy is 2.52 eV (2.2 across c and 3.1 along c). The plasmon is given for light polarised along c, where the crystal conducts best. That polarisation's ε₁ first rises through zero at 0.37 eV, but with an ε₂ of 54 that is too damped to count as a plasmon. The lowest zero that is sharp, or has little loss, is the plasmon at 18.33 eV.", "For light polarised along c, the ε₂ of the transitions between bands is already over 1 at 0.3 eV, the lowest energy that is looked at, so no onset is given. A clear window, in which it stays under 1 just above the plasmon, is looked for only where the plasmon lies under 5 eV.", "The absorption of a small sphere of it in water has no strong, clear peak between 0.5 and 5 eV, but rises to 44 μm² per μm³ by 5 eV. The sphere's plasmon needs ε₁ near −3.5 and a small ε₂.", "From 4.38 eV to 5.57 eV, ε₁ is negative for one polarisation and positive for another, and that is the widest of several such stretches. But to count as hyperbolic it has to be larger in size than ε₂ in both, and no such range is 0.05 eV wide. Within that stretch it comes nearest at 4.80 eV, where ε is 2.8 + 8.2i across c and −2.8 + 10i along c."]}, "run_times": {"this_property": ["r²SCAN single point with independent-particle optics (16 atoms, 288 k-points, 136 empty bands): 86 min on 4 vCPUs (AMD EPYC)."]}}